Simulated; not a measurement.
{"formula": "Cu2GeS3", "space_group": "Cc", "property": "core-level binding energy in X-ray photoemission", "of": {"line": "Ge 3d5/2"}, "method": {"name": "HSE06 without the valence electrons' spin–orbit coupling, with a core electron taken out of one atom in a supercell of 36 atoms, and the valence electrons relaxed (ΔSCF)", "program": "dft", "known_error": "In our tests without moments, this calculation in HSE06 put 15 measured lines of elements past Ti too low by 0.4 to 2.8 eV, so only differences between one element's crystals should be set against measurements."}, "notes": ["The hole leaves the supercell charged. The DFT code adds 0.20 eV for its periodic images, with the electrons' permittivity of 10.7 to 12.4 that it gives in r²SCAN.", "Counted from the valence band's top, an energy tells as much of that top as of the atom's charge, and a spectrum that is counted from the Fermi level would lie higher.", "The energies are the calculation's own, with no measured line to set their scale. In the supercell, the DFT code's search for a lower state of the electrons was off. Satellites, vibrations and surfaces are left out.", "The remaining notes are on the crystal's structure and ground state.", "r²SCAN puts Cu's and Ag's filled d levels too high, so such a compound's gap is typically 0.6 to 1.1 eV too narrow, and can close."], "values": {"binding_energy_from_the_valence_band_top_eV": 30.3, "counted_from": "the valence band's top"}, "structure": {"cell": {"a": 6.423, "b": 11.211, "c": 6.443, "beta": 109.05}, "sites": [["Cu", "4a", 0, 0.0848, 0], ["Cu", "4a", 0.0043, 0.2521, 0.4993], ["Ge", "4a", 0.02, 0.4126, 0.0186], ["S", "4a", 0.3796, 0.0824, 0.1328], ["S", "4a", 0.3807, 0.2471, 0.6259], ["S", "4a", 0.384, 0.4155, 0.1243]], "relaxed_in": "r²SCAN", "starting_structure": "a calculated one from the Materials Project"}, "ground_state": {"method": "r²SCAN", "program": "dft", "energy_above_hull_meV_per_atom": 9, "magnetic_order": "none"}, "notes_on_the_results": {"notes": ["The same calculation in plain r²SCAN gives 31.43 eV. Part of that difference is the core's own, and alike in all of the element's crystals."]}, "run_times": {"this_property": ["HSE06 single point (12 atoms, 36 k-points): 20 s on 16 vCPUs (AMD EPYC).", "r²SCAN DFPT permittivity and Born charges with their ground state (12 atoms, 180 k-points, 180-point k-mesh for the density and further k-points of its own for the field's response): 88 s on 16 vCPUs (AMD EPYC).", "pydefect, image-charge correction: 1 s on 4 vCPUs (AMD EPYC).", "HSE06 ΔSCF core-level binding energy from a ground state and a spin-polarised core-hole run (36 atoms, 12 k-points): 11 min on 32 vCPUs (AMD EPYC).", "r²SCAN single point (12 atoms, 36 k-points): 18 s on 4 vCPUs (Intel Xeon).", "r²SCAN ΔSCF core-level binding energy from a ground state and a spin-polarised core-hole run (36 atoms, 12 k-points): 46 s on 16 vCPUs (AMD EPYC).", "Together these used 6.7 vCPU-hours."]}}